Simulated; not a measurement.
{"formula": "CaCuP2O7", "space_group": "P2_1/c", "property": "the electronic and static permittivities, Born charges and optical vibrations at Γ", "method": {"name": "the dielectric response, starting from the crystal as relaxed in PBEsol", "program": "our DFT code", "run_in": "PBEsol", "as_run": ["Our DFT code calculated the response to a field and the vibrations at Γ by perturbation theory in PBEsol, for the relaxed crystal, in its magnetic order."], "by_quantity": ["birefringence: PBEsol, of the electrons alone, at long wavelengths; in size", "refractive index: PBEsol, of the electrons alone, at long wavelengths"], "in_general": "Perturbation theory gives the electronic permittivity and, except in most magnets, the Born charges. Where it can't take the ground state's functional, another stands in. Harmonic vibrations give the ions' part. Against measurements, r²SCAN's electronic permittivity was typically 5% off (HSE06's 2%), at worst 31% high or 66% low, and the top frequency 3%. Across 120 crystals, r²SCAN's static permittivity was typically 4% off below 20, and 21% above. Our DFT code gives the electrons' response and force constants. A repeat uses VASP. Our own scripts take slopes where runs give only forces or Berry phases, impose symmetry and sum rules, find the modes, and apply Gonze and Lee's formulas.", "caveats": ["In our tests r²SCAN's ε∞ was 7% above measurement in GaAs, but 29% in Cu₂O, whose band edge has d states."]}, "notes": ["Our DFT code calculated the response to a field and the vibrations at Γ by perturbation theory in PBEsol, for the relaxed crystal, in its magnetic order."], "caution": "Some of these results are doubtful; see the notes after them.", "values": {"electronic_permittivity": 3.64, "static_permittivity": 8.9, "refractive_index": 1.908, "birefringence": 0.195, "lowest_optical_vibration_at_Γ_in_cm⁻¹": 76, "highest_vibration_at_Γ_without_the_longitudinal_shift_in_cm⁻¹": 1165, "highest_vibration_at_Γ_with_the_longitudinal_shift_in_cm⁻¹": 1180}, "structure": {"cell": {"a": 5.232, "b": 8.021, "c": 13.218, "beta": 111.48}, "sites": [["Ca", "4e", 0.0137, 0.1802, 0.2248], ["Cu", "4e", 0.3173, 0.6399, 0.6114], ["P", "4e", 0.3261, 0.2003, 0.0144], ["P", "4e", 0.4108, 0.0274, 0.6646], ["O", "4e", 0.1142, 0.1841, 0.9009], ["O", "4e", 0.1762, 0.042, 0.7058], ["O", "4e", 0.2518, 0.1022, 0.1007], ["O", "4e", 0.3102, 0.1049, 0.5447], ["O", "4e", 0.3296, 0.6243, 0.7657], ["O", "4e", 0.3724, 0.6643, 0.4719], ["O", "4e", 0.5027, 0.6507, 0.1554]], "relaxed_in": "PBEsol", "starting_structure": "a measured one from the Crystallography Open Database"}, "notes_on_the_results": {"notes": ["Electronic permittivity ε∞, with the ions held: 3.90 along b, and from 3.17 to 3.85 in the plane of a and c, with a mean of 3.64. Well below the gap and above the vibrations, the mean gives a refractive index of 1.908, and the birefringence is 0.195. In PBEsol, whose gaps are usually too narrow, the least direct gap is only 0.86 eV, so the index and the figures that follow from it may be too large. In our tests r²SCAN's ε∞ was 7% above measurement in GaAs, but 29% in Cu₂O, whose band edge has d states.", "Born charges in e, as means over directions, with their range over an element's sites: Ca +2.63, Cu +1.92, P +3.61 to +3.71, O −1.88 to −1.58.", "Static permittivity, with the ions free and the cell held: 9.36 along b, and from 8.13 to 9.19 in the plane of a and c, with a mean of 8.89. Of the 5.25 that the ions add to the mean, 0.85 comes from the vibration at 173 cm⁻¹ (kinetic energy 37% O, 28% Ca and 25% Cu). The lowest vibration that adds 0.1 or more is at 111 cm⁻¹ (43% Ca, 41% O and 11% Cu), and adds 0.22. The polar vibrations' mean frequency, weighted by what each adds and taken over inverse squares, is 199 cm⁻¹.", "Optical vibrations at Γ, without the longitudinal shift, run from 76 to 1165 cm⁻¹, and number 129. The lowest one's kinetic energy is 39% O, 24% Cu, 18% Ca and 18% P, and the highest one's 57% O and 43% P. With the field that a long polar wave brings, the highest frequency in any direction is 1180 cm⁻¹."], "on_the_method": {"caveats": ["In PBEsol, whose gaps are usually too narrow, the least direct gap is only 0.86 eV, so the index and the figures that follow from it may be too large."]}}, "run_times": {"this_calculation": ["Our DFT code, PBEsol DFPT Γ-point phonons, permittivity and Born charges with their ground state (44 atoms, 48 k-points, 192-point k-mesh for the field's response in a reduced basis, spin-polarised): 67 min on 32 vCPUs (AMD EPYC)."]}}